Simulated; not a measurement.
{"formula": "SrCa3Si2", "space_group": "Pmc2_1", "property": "Pockels effect", "method": {"name": "r²SCAN perturbation theory for χ⁽²⁾, the Raman tensors, the Born charges and the vibrations at Γ, in a clamped cell at 0 K and at low optical frequency", "program": "The DFT code, with our own scripts for combining those by Veithen, Gonze and Ghosez's formula", "known_error": "The error of these figures isn't known, since our tests against measurement counted no such run."}, "caution": "Some of these results are doubtful; see the notes after them.", "structure": {"cell": {"a": 4.876, "b": 9.045, "c": 7.881}, "sites": [["Sr", "2a", 0, 0.0704, 0], ["Ca", "2a", 0, 0.3294, 0.3695], ["Ca", "2b", 0.5, 0.1801, 0.6691], ["Ca", "2b", 0.5, 0.4265, 0.043], ["Si", "2a", 0, 0.357, 0.7565], ["Si", "2b", 0.5, 0.1485, 0.28]], "relaxed_in": "r²SCAN", "starting_structure": "a calculated one from the Alexandria database"}, "values": {"largest_r_pm_per_V": null, "largest_n3r_pm_per_V": null, "largest_n3r_over_the_permittivity_along_the_field_pm_per_V": null}, "ground_state": {"method": "r²SCAN", "program": "dft", "energy_above_hull_meV_per_atom": 6, "magnetic_order": "none"}, "notes_on_the_results": {"notes": ["This run failed a check, so its figures are only in these notes, as calculated, and aren't given as values. In r²SCAN the least direct gap is only 0.65 eV, under our limit of 0.7 eV, below which a response of third order depends strongly on the gap, and may not be converged.", "The electrons' response keeps r²SCAN's own gap, which is about 0.6 eV on its k-mesh, though a mesh can miss the band edges. The cell is clamped, as above its acoustic resonances, so the part that a piezoelectric strain adds is left out.", "r in pm/V, with its electrons' and its ions' parts in brackets, and x, y and z along a, b and c: r₄₂ = +1.36 (+0.81, +0.55), r₃₃ = +1.20 (+1.25, −0.04), r₂₃ = +1.08 (+0.85, +0.22), r₁₃ = +0.39 (+0.13, +0.26), r₅₁ = +0.22 (+0.13, +0.10), and symmetry gives the rest.", "The largest coefficient for any polarisation of the light and direction of the field is 1.78 pm/V, for light polarised at θ = 44° from z and φ = 90° from x, and a field at θ = 50° from z and φ = 90° from x. The clamped permittivity along that field is 24.5.", "Of that coefficient, taken as positive, the electrons give +1.30 pm/V and the ions +0.48. The ions' largest parts come from the vibrations at 140 cm⁻¹ (+0.28 pm/V, with its kinetic energy 76% on Ca and 15% on Si), 236 cm⁻¹ (−0.21 pm/V, with 64% on Si and 35% on Ca) and 111 cm⁻¹ (−0.20 pm/V, with 86% on Ca).", "The electrons' refractive index n at low frequency is 3.498 for light polarised along a, 3.481 along b and 3.571 along c. A field E changes the refractive index n by −n³rE/2.", "The product n³r reaches 78.0 pm/V, for about the same light and field as r.", "The ratio of n³r to the clamped permittivity along the field reaches 3.22 pm/V, for about the same light and field as r.", "The remaining notes are on the crystal's structure and ground state.", "At its size, the gap in r²SCAN is typically 20 to 40% too narrow, by our tests, and can be under half the real one."]}, "run_times": {"this_property": ["r²SCAN DFPT Raman tensors and χ⁽²⁾ with their ground state (12 atoms, 45 k-points, 270-point k-mesh for the density and further k-points of its own for the field's response): 14 min on 16 vCPUs (AMD EPYC).", "r²SCAN DFPT Γ-point phonons, permittivity and Born charges with their ground state (12 atoms, 120 k-points, further k-points of its own for the field's response): 2.4 min on 16 vCPUs (AMD EPYC).", "Together these used 4.3 vCPU-hours."]}}